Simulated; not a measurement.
{"subject": "Diffusion of one Mg adatom on Pt(111)", "series": ["Adatoms on Pt(111), in which the adatom changes", "Mg adatoms on metals' close-packed faces, in which the substrate's metal changes"], "substrate": "The cell has Pt₆₄ and one adatom, in 11.10 × 11.10 Å at 60°, and is 22.3 Å high. It was cut from the fcc crystal (a = 3.926 Å in r²SCAN+rVV10), with close-packed rows along x, and its lowest 32 atoms are held. The clean slab was relaxed in each semilocal method, also from one random shake, which found nothing lower by over 0.02 eV. No other reconstruction was tried, whatever the real face does.", "method": {"r²SCAN+rVV10": "Plane-wave PAW in the DFT code, with a cutoff of 570 eV (the middle of a smooth one), 3 × 3 k-points centred on Γ, Gaussian smearing of 0.15 eV extrapolated to zero, and a dipole correction. Sites and saddles were run without spin, unless a test of each found a lower magnetic state. Each site and saddle is converged to 0.03 eV/Å on DFT's own forces, and each saddle's DFT curvature along its path is negative or nearly zero, unless a doubt says otherwise. Forces had an SCF tolerance of 1e-6 eV an atom, which is looser than the default. Each energy had the default, and the program's search for lower electronic states.", "PBEsol": "Converged in the same way at its own lattice constant (-0.2%), with a cutoff of 420 eV. Its points began at r²SCAN+rVV10's, and it had no search of its own for other sites or paths.", "RPBE": "Converged in the same way at its own lattice constant (+1.7%), with a cutoff of 420 eV. Its points began at r²SCAN+rVV10's, and it had no search of its own for other sites or paths.", "search": "The learned potential PET-MAD-S v1.6.0, corrected to this case's 10 r²SCAN+rVV10 points, proposed the structures. From 6 unlike places it found 2 sites and traced 2 paths between sites, and 4 exchanges with one surface atom, of which DFT followed the lowest if it came within about 0.6 eV of the hops. Every energy here is DFT's, but which sites a saddle joins, and the stability of each point in other directions, rest on that corrected potential. An exchange that DFT didn't follow can still end far below the adatom's lowest site.", "left_out": "The energies have no zero-point or thermal part, and no spin–orbit coupling. The cell is neutral, and the surface has no defects but those named."}, "known_errors": ["Against 87 measured barriers on flat faces, mostly of metals, r²SCAN+rVV10's median error is 26% (0.08 eV), more often too high than too low, which misses our mark of 20%. Between cases that share an adatom or a substrate and differ by over 0.1 eV, it has the right order in 169 of 186 pairs, with a mean error of 47% of the mean difference. The measurements have errors too, and those of different laboratories sometimes differ severalfold. On the 67 that all three have, the median errors are 25% in r²SCAN+rVV10, 26% in PBEsol and 19% in RPBE.", "Against 26 measured adsorption energies of metal atoms, nearly all on metals, r²SCAN+rVV10's median error is 26% (0.53 eV; always guessing the measured median gives 15%), and it binds too strongly in 21. That misses our mark of 10%.", "A harder search from other starts, begun on another potential, was made for 24 random cases of this sort. It changed none of 31 barriers by over 0.03 eV, and 2 more had a value in only one of the searches. Rearranged structures are only met by chance, and it met one over 0.1 eV below the usual search's lowest in 1 of those cases. In one its lowest site was 1.6 eV (20%) higher.", "In 15 random cases on flat metals, two more layers with a finer k-mesh and more vacuum changed barriers by a mean of 0.01 eV (2% of their mean size) and at most 0.03 eV, and adsorption energies by a mean of 0.04 eV (1% or less of their mean size) and at most 0.14 eV. In 1 case the larger cell gave no barrier. In one more the two cells' lowest sites were unlike structures, 2.8 eV apart.", "In 11 random cases on flat metals, a wider cell changed barriers by a mean of 0.01 eV (3% of their mean size) and at most 0.07 eV, and adsorption energies by a mean of 0.04 eV (1% of their mean size) and at most 0.11 eV. In one more the two cells' lowest sites were unlike structures, 1.1 eV apart."], "meanings": "An adsorption energy is from the clean slab and the free atom, and is negative where the atom binds. A barrier for hopping is the highest saddle on the lowest route that was found from the adatom's lowest site to a copy of it, less that site's energy. A structure counts as rearranged, and not as a site, if an atom of the slab has left its place, or if the adatom lies over 2 Å below where it would touch the slab from above (by covalent radii).", "doubts": ["Some of these results are doubtful; see the notes after them."], "energies_eV": {"barrier for hopping, in the easiest direction": {"r²SCAN+rVV10": 0.145, "PBEsol": 0.134, "RPBE": 0.126}, "adsorption energy": {"r²SCAN+rVV10": -3.507, "PBEsol": -3.26, "RPBE": -2.661}}, "agreement_between_methods": ["The barrier for hopping spans 0.019 eV among these 3 methods, or 14% of their mean size.", "The adsorption energy spans 0.846 eV among these 3 methods, or 27% of their mean size.", "They agree on the sign of each energy that more than one of them gives."], "rates_per_second": {"about": "At 25, 100, 250 and 400 °C, for crossing one copy of that saddle from the site that its barrier counts from, by transition-state theory with no tunnelling or recrossing. Every method takes r²SCAN+rVV10's prefactors, which treat the adatom alone, on a held slab, as a quantum harmonic oscillator. The prefactors haven't been checked against measurements, and an error of 0.1 eV in a barrier changes a rate 49-fold at 25 °C and 5.6-fold at 400 °C.", "hopping, in the easiest direction": {"prefactor": "3.5e12, 3.5e12, 3.5e12, 3.5e12 (from vibrations of 4.7, 4.7 and 9.6 THz at the site, and 6.3 and 9.7 THz across the saddle)", "note": "The barrier is under 3 kT from 250 °C in PBEsol and RPBE, and from 400 °C in r²SCAN+rVV10. The motion is then no longer by separate hops, and the rate is only a scale.", "r²SCAN+rVV10": "1.2e10, 3.8e10, 1.4e11, 2.9e11", "PBEsol": "1.9e10, 5.4e10, 1.8e11, 3.5e11", "RPBE": "2.6e10, 6.9e10, 2.1e11, 4.0e11", "fastest_over_slowest": "2.1, 1.8, 1.5, 1.4"}}, "routes_in_r²SCAN+rVV10": {"barrier for hopping, in the easiest direction": "Routes of this height span the whole plane. On the corrected potential one of them has 2 moves, of 1.6 and 1.6 Å, and advances by (-1.4, 2.4) Å."}, "sites_and_saddles_in_r²SCAN+rVV10": {"lowest site": {"place": "an hcp hollow (above an atom of the second layer)", "nearest_neighbours_A": "3 Pt at 2.54", "height_over_the_clean_slab's_outermost_atom_A": 1.96, "most_displaced_atom_of_the_slab": "Pt, by 0.07 Å", "adatom's_Bader_charge_e": 1.47, "adatom's_Hirshfeld_moment_muB": 0.0, "change_in_the_work_function_eV": -1.25, "atoms_around_the_adatom_A": "Mg 0.00 0.00 0.00; Pt 0.00 -1.66 -1.92; Pt 1.44 0.83 -1.92; Pt -1.44 0.83 -1.92; Pt -2.78 -1.61 -1.95; Pt 0.00 3.21 -1.95; Pt 2.78 -1.61 -1.95"}, "saddle of the hop": {"energy_over_the_lowest_site_eV": 0.145, "place": "a bridge", "nearest_neighbours_A": "2 Pt at 2.47", "height_over_the_clean_slab's_outermost_atom_A": 1.97, "most_displaced_atom_of_the_slab": "Pt, by 0.10 Å", "adatom's_Bader_charge_e": 1.46, "adatom's_Hirshfeld_moment_muB": 0.0, "change_in_the_work_function_eV": -1.26, "adatom's_rough_share_of_the_motion_along_the_path": 0.94, "atoms_around_the_adatom_A": "Mg 0.00 0.00 0.00; Pt -0.78 -1.27 -1.97; Pt 0.71 1.31 -1.97; Pt 2.02 -1.16 -1.87; Pt -2.10 1.21 -1.89; Pt 3.45 1.23 -1.97; Pt 0.66 -3.60 -1.97"}, "other site 1": {"energy_over_the_lowest_site_eV": 0.04, "place": "an fcc hollow (above no atom of the second layer)", "nearest_neighbours_A": "3 Pt at 2.55", "height_over_the_clean_slab's_outermost_atom_A": 1.99, "most_displaced_atom_of_the_slab": "Pt, by 0.07 Å", "adatom's_Bader_charge_e": 1.47, "adatom's_Hirshfeld_moment_muB": 0.0, "change_in_the_work_function_eV": -1.27, "atoms_around_the_adatom_A": "Mg 0.00 0.00 0.00; Pt 0.00 1.65 -1.94; Pt -1.43 -0.83 -1.93; Pt 1.43 -0.83 -1.94; Pt 2.78 1.61 -1.98; Pt 0.00 -3.21 -1.97; Pt -2.78 1.61 -1.98"}}, "clean_surface": {"work_function_eV": {"r²SCAN+rVV10": 5.83, "PBEsol": 5.81, "RPBE": 5.55}, "top_layer's_d_band_centre_from_the_Fermi_level_eV": {"r²SCAN+rVV10": {"Pt": -2.36}}}, "free_atom": {"moment_muB": {"r²SCAN+rVV10": 0.0, "PBEsol": 0.0, "RPBE": 0.0}}, "notes_on_the_results": {"doubts": ["For the lowest site, saddle of the hop, other site 1 and clean slab, the program warned in r²SCAN+rVV10 that it couldn't rule out a lower magnetic state."]}, "run_times": ["r²SCAN+rVV10 relaxation of a bulk metal in the DFT code (1 atoms): 10 s on 8 vCPUs (AMD EPYC).", "r²SCAN+rVV10 relaxation of a clean slab (64 atoms): 1,161 s on 16 vCPUs (AMD EPYC).", "search for sites and paths on the learned potential PET-MAD-S v1.6.0 (65 atoms): 210 s on 8 vCPUs (AMD EPYC).", "r²SCAN+rVV10 single points that steer the search in the DFT code, 2 runs (65 atoms): 10 to 19 s each on one H100.", "search for sites and paths on the learned potential PET-MAD-S v1.6.0, corrected to the DFT points so far, 2 runs (65 atoms): 180 to 289 s each on 8 vCPUs (Intel Xeon).", "r²SCAN+rVV10 points that settle a minimum, and its search for lower states, in the DFT code, 2 runs (65 atoms): 73 to 86 s each on one H100.", "r²SCAN+rVV10 points that settle a saddle, and its search for lower states, in the DFT code (65 atoms): 77 s on one H100.", "r²SCAN+rVV10 single point of a clean slab, with the search for lower states, in the DFT code (64 atoms): 1,027 s on 16 vCPUs (AMD EPYC).", "r²SCAN+rVV10 states of a free atom in the DFT code (1 atoms): 65 s on 8 vCPUs (AMD EPYC).", "r²SCAN+rVV10 single points for the adatom's vibrations in the DFT code, 2 runs (65 atoms): 32 to 35 s each on one H100.", "PBEsol relaxation of a bulk metal in the DFT code (1 atoms): 7 s on 8 vCPUs (AMD EPYC).", "PBEsol relaxation of a clean slab, 2 runs (64 atoms): 21 to 217 s each on 16 vCPUs (AMD EPYC).", "PBEsol single point of a clean slab, with the search for lower states, in the DFT code (64 atoms): 193 s on 16 vCPUs (AMD EPYC).", "PBEsol states of a free atom in the DFT code (1 atoms): 6 s on 8 vCPUs (AMD EPYC).", "PBEsol points that settle a minimum, and its search for lower states, in the DFT code, 2 runs (65 atoms): 42 to 71 s each on one H100.", "PBEsol points that settle a saddle, and its search for lower states, in the DFT code (65 atoms): 31 s on one H100.", "RPBE relaxation of a bulk metal in the DFT code (1 atoms): 8 s on 8 vCPUs (AMD EPYC).", "RPBE relaxation of a clean slab, 2 runs (64 atoms): 15 to 217 s each on 16 vCPUs (AMD EPYC).", "RPBE single point of a clean slab, with the search for lower states, in the DFT code (64 atoms): 237 s on 16 vCPUs (AMD EPYC).", "RPBE states of a free atom in the DFT code (1 atoms): 7 s on 8 vCPUs (AMD EPYC).", "RPBE points that settle a minimum, and its search for lower states, in the DFT code, 2 runs (65 atoms): 27 to 44 s each on one H100.", "RPBE points that settle a saddle, and its search for lower states, in the DFT code (65 atoms): 41 s on one H100."]}